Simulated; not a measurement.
{"formula": "Np2PuO6", "space_group": "Immm", "property": "magnetic ground state among collinear orders", "method": {"name": "r²SCAN", "program": "dft", "known_error": "On compounds of Ce, Yb and the actinides in our tests, it told rightly whether a magnet has a net moment or is an antiferromagnet in 29 of 41, and gave moments to 30 of 43 that have no magnetic order."}, "notes": ["The moments are spins alone, and a site's is that within a sphere whose radius is about 0.4 of its atom's shortest bond.", "The values with spin–orbit coupling rest on a further run, with no atom moved and the spins started along c. All the others leave it out. A small change in an actinide's spin doesn't show that the coupling matters little.", "A partly filled 5f shell has several states in r²SCAN, and a calculation can end in one that is up to 0.1 eV per atom above the lowest, with another gap and another ranking of the magnetic orders.", "The moments on neptunium and plutonium are the spins alone, without the orbital moment, which opposes the spin and is usually as large or larger. The real moments on neptunium and plutonium, and their order, may be quite different, or they may vanish.", "r²SCAN puts the filled 5f levels of neptunium and plutonium too high and the empty ones too low, so the real gap may be much wider than r²SCAN's, as it was by 1.5 to 2 eV in our tests of three dioxides."], "caution": "Some of these results are doubtful; see the notes after them.", "structure": {"cell": {"a": 3.846, "b": 5.419, "c": 11.459}, "sites": [["Np", "4i", 0, 0, 0.3336], ["Pu", "2a", 0, 0, 0], ["O", "4h", 0, 0.2485, 0.5], ["O", "8l", 0, 0.2493, 0.1667]], "relaxed_in": "r²SCAN", "starting_structure": "a calculated one from the Alexandria database"}, "values": {"magnetic_order": "antiferromagnetic", "kind_of_order_is_decided_in_this_method": true, "net_moment_μB_per_formula_unit": 0.0, "site_moments_μB": {"Np": [2.65, -2.65], "Pu": [3.69, -3.69]}, "with_spin_orbit": {"sizes_of_spin_moments_μB": {"Np": 2.52, "Pu": 3.52}}, "without_it_on_the_same_k_points": {"sizes_of_spin_moments_μB": {"Np": 2.65, "Pu": 3.69}}}, "ground_state": {"method": "r²SCAN", "program": "dft", "energy_above_hull_meV_per_atom": 0}, "notes_on_the_results": {"notes": ["By their coarse meshes of k-points, the list's energies can be several meV off.", "Spins are parallel out to 3.81 Å, and opposed in 1/5 of the Np–Pu pairs at 3.83 Å and in 1/3 of the Np–Np pairs at 3.84 Å. The spins form (110) layers 3.1 Å apart, two up and two down.", "This is the lowest state found from 12 collinear starts. The list's distances and energies, per Np or Pu atom, are from rougher runs with fewer k-points, on the structure relaxed from parallel spins. With the two compared states relaxed and with the full k-points, this state lies 4.8 meV per Np or Pu atom below parallel spins. The list leaves out further states, from +6.4 up.", "In its magnetic order, a distortion shifts atoms by up to 0.03 Å, which is averaged out in the structure that is given. Before that averaging, Pu has 8 O at 2.33 to 2.39 Å.", "The ground state's band edges weren't searched for again with spin–orbit coupling, so its gap with that may be too wide."]}}